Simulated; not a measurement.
{"formula": "MnCrTiO6", "space_group": "P4_2nm", "property": "band gap", "method": {"name": "HSE06, without phonons or spin–orbit coupling", "program": "dft", "known_error": "In our tests on 44 magnetic insulators of 3d metals, HSE06 missed the measured gap, mostly an edge of absorption, by 0.7 eV on average, and was usually too wide."}, "notes": ["The least direct gap is taken within one spin.", "HSE06 can hold up moments and open a false gap in a compound that is really a metal, as many with one d electron or a mixed valence are.", "The remaining notes are on the crystal's structure and ground state.", "r²SCAN+U can choose the wrong magnetic order, or give one to a crystal that really has none."], "caution": "The crystal's structure or ground state is in some doubt; see the notes after the results.", "values": {"band_gap_eV": 1.78, "gap_type": "between opposite spins", "valence_top_at": "Γ", "conduction_bottom_at": "Γ", "least_direct_gap_eV": 1.81, "least_direct_gap_at": "Γ", "sizes_of_the_largest_moments_within_atomic_spheres_μB": {"Mn": 2.65, "Cr": 1.73}}, "structure": {"cell": {"a": 4.472, "c": 8.767}, "sites": [["Mn", "2a", 0, 0, 0], ["Cr", "2a", 0, 0, 0.3334], ["Ti", "2a", 0, 0, 0.6631], ["O", "4c", 0.1913, 0.1913, 0.1658], ["O", "4c", 0.1997, 0.1997, 0.8358], ["O", "4c", 0.2002, 0.2002, 0.4991]], "relaxed_in": "r²SCAN+U (U = 1.7 eV on Mn, 1 eV on Cr and 1.4 eV on Ti)", "starting_structure": "a calculated one from the Alexandria database"}, "ground_state": {"method": "r²SCAN+U", "program": "dft", "energy_above_hull_meV_per_atom": 37, "band_gap_eV": 0.3, "magnetic_order": "ferromagnetic", "kind_of_order_is_decided_in_this_method": false}, "notes_on_the_results": {"notes": ["The valence top is in the minority spin, and the conduction bottom in the other.", "The remaining notes are on the crystal's structure and ground state.", "The magnetic order is undecided, since the lowest states are too close to rank with confidence.", "The gap depends on the order: in r²SCAN+U and on the same k-points, another state, with opposed spins and no net moment, has a gap that is 0.46 eV wider."]}, "run_times": {"this_property": ["HSE06 single point with band energies, 2 runs (18 atoms, 75 k-points, spin-polarised): 79 s (bands at 3 k-points) and 99 s (bands at 5 k-points) on 16 vCPUs (AMD EPYC)."]}}